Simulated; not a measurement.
{"formula": "MgPdPt2O6", "space_group": "Cmmm", "property": "point defect", "of": {"defect": "N on O's site", "site": ["O", "8p", 0.2125, 0.3723, 0]}, "method": {"name": "r²SCAN supercell at one k-point, searched from several starting structures in PBEsol, corrected for its size, and set against HSE06's band edges", "program": "VASP 6.6.1, with our DFT code for the band edges and the permittivity, our DFT code for the search for higher spins, and pydefect 0.10.1 for the correction", "known_error": "Twenty-four acceptors' levels were 0.26 eV from measured ones on average, and mostly too deep; formation energies were 0.5 eV off for Schottky and Frenkel pairs, nearly all in halides, and a like calculation of neutral oxygen vacancies was 0.8 eV off."}, "notes": ["Only the nearest neighbours are listed, so longer bonds may be left out."], "caution": "Some of these results are doubtful; see the notes after them.", "structure": {"cell": {"a": 7.079, "b": 9.92, "c": 3.17}, "sites": [["Mg", "2a", 0, 0, 0], ["Pd", "2b", 0.5, 0, 0], ["Pt", "4f", 0.25, 0.25, 0.5], ["O", "4j", 0, 0.1482, 0.5], ["O", "8p", 0.2125, 0.3723, 0]], "relaxed_in": "r²SCAN", "starting_structure": "a calculated one from the Open Quantum Materials Database"}, "values": {"host_band_gap_eV": 2.17, "stable_charges": null, "transition_levels": [{"charges": "+1/0", "above_valence_band_eV": null, "below_conduction_band_eV": null}, {"charges": "0/-1", "above_valence_band_eV": null, "below_conduction_band_eV": null}], "formation_energy_with_fermi_level_at_valence_band_top_eV": {"+1": null, "0": 2.58, "-1": 3.77}, "formation_energy_with_fermi_level_in_mid_gap_eV": null, "growth_for_these_energies": {"chemical_potentials_from_elements_at_0_K_eV": {"N": -1.03, "O": -1.08}, "in_equilibrium_with": ["N₂ gas at 1000 K and 1 bar", "solid PdO from the Materials Project", "solid PdPt₃ from Alexandria", "solid Mg₆PtO₈ from our own calculations"]}, "unpaired_electrons": {"+1": null, "0": 1, "-1": 0}, "capture_of_a_carrier": {"charge_before": -1, "captures": "hole", "zero_phonon_line_eV": 1.18, "relaxation_energy_eV": null, "mean_phonon_energy_meV": null, "huang_rhys_factor": null, "classical_barrier_to_nonradiative_capture_eV": null, "emission_peak_if_radiative_eV": null, "emission_width_at_300_K_eV": null}}, "ground_state": {"method": "r²SCAN", "program": "our DFT code", "energy_above_hull_meV_per_atom": 0, "magnetic_order": "none"}, "notes_on_the_results": {"notes": ["Charges from +1 to −1 were calculated, in a supercell of 80 atoms whose images lie 9.5 Å apart. There, at one mean-value k-point, away from Γ, VASP relaxed ten defect structures with PBEsol, and then, with r²SCAN, the best at each charge that the defect held. A relaxation stops, often at its first step in the second functional, once it is predicted to gain under 4 meV more in the first or 8 meV in the second, and that gain is counted. One that runs out of steps may have up to 50 meV left. The size correction (after Kumagai and Oba) uses a static permittivity of 11.5 to 13.6 by axis. Of two sites it is on the one that is lowest at a charge of −1, by 1.15 eV in PBEsol. Its other charges were started only there, and on another site its levels may differ.", "Aligned by the mean electrostatic potential, HSE06's valence-band top lies 0.78 eV below r²SCAN's, and its conduction-band bottom 0.45 eV above r²SCAN's, whose gap is 0.94 eV with the supercell's settings. These values leave out spin–orbit coupling, which hardly changes the ground state's gap. Unless it is said below, a deep level stays put while those edges move, so its depth changes by that edge's shift.", "At a charge of −1, it has 1 Pd at 1.92 Å, 2 Pt at 2.00 Å and 1 Mg at 2.28 Å, where O had 1 Pd at 1.97 Å, 2 Pt at 2.01 Å and 1 Mg at 2.40 Å. At a charge of 0, with one unpaired electron and 58% of the atoms' spin on one N, it has 1 Pd at 1.88 Å and 2 Pt at 1.95 Å, where O had 1 Pd at 1.97 Å, 2 Pt at 2.01 Å and 1 Mg at 2.40 Å (of which 1 Mg is now 2.77 Å away). At a charge of +1, it has 1 Pd at 1.85 Å and 2 Pt at 1.91 Å, where O had 1 Pd at 1.97 Å, 2 Pt at 2.01 Å and 1 Mg at 2.40 Å (of which 1 Mg is now 2.99 Å away), and lies 0.4 Å off the site.", "By these energies the crystal can't form from O₂ at 1000 K and 1 bar (−1.10 eV for O), so the growth that needs the least of that gas is taken, whether or not it is the best.", "Where a closed shell's last filled and first empty orbitals lay close in energy and were at least partly localised, our DFT code relaxed it in r²SCAN both without spin and as a triplet. For the charge of +1, where they lay 0.18 eV apart, the triplet puts a hole into the valence band, and so isn't counted as a state of the defect; its total energy is 0.02 eV lower than the closed shell's. With the true, wider gap the defect might hold such a triplet, so the spin at +1 is unsure in r²SCAN. No state with opposed spins and no net moment was sought.", "At a charge of −1 the defect can capture a hole from the valence-band top, which frees 1.18 eV. The energy that the atoms then give to phonons is uncertain, since before they move the captured carrier may lie partly in a band, so it isn't given, and nor is what follows from it. Any error in HSE06's gap passes into these energies.", "This method gives each carrier all of its band edge's move from r²SCAN to HSE06, or none of it, though a carrier may really take a part. Carriers that several atoms near the defect share are given none, which may leave the calculated state too low at a charge of +1. So the energy at a charge of +1 turns on that, and isn't settled. That leaves the list of stable charges and the level (+1/0) unsettled.", "With two or more holes, this defect may have a lower structure than the search found, since the atoms around it can then bond or move in more ways than were tried. So the values that this is likeliest to change aren't given, and the others are for the structures that were found.", "The remaining notes are on the crystal's structure and ground state.", "In our tests on compounds of Rh, Ir, Pd, Pt or Au with oxygen or a halogen, so narrow a gap in r²SCAN was typically 45 to 65% narrower than HSE06's, which may itself be too wide."]}, "run_times": {"this_property": ["Our DFT code, r²SCAN single point (10 atoms, 105 k-points): 7 s on 4 vCPUs (AMD EPYC).", "Our DFT code, HSE06 single point with band energies (10 atoms, 150 k-points, bands at 5 k-points): 94 s on 16 vCPUs (AMD EPYC).", "Our DFT code, r²SCAN single point with band energies (10 atoms, 150 k-points, bands at 4 k-points): 8 s on 4 vCPUs (AMD EPYC).", "Our DFT code, r²SCAN DFPT Γ-point phonons, permittivity and Born charges with their ground state (10 atoms, 240 k-points, further k-points of its own for the field's response): 43 s on 16 vCPUs (AMD EPYC).", "pydefect, finite-size charge corrections, 16 runs: 2 to 3 s each on 4 vCPUs, summing to 33 s.", "Our DFT code, r²SCAN relaxation of a supercell's atoms, to compare its spins, 2 runs (80 atoms, 1 k-point): 3.5 min (3 steps) and 6.0 min (spin-polarised, 6 steps) on 4 vCPUs (Intel Xeon).", "Its runs, timed or not, include those on the perfect crystal, and any on an element, but not those behind its hull of competing phases."]}}